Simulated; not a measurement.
{"formula": "Sr2Ta2O7", "space_group": "Cmcm", "property": "lattice thermal conductivity", "of": {"temperature_K": 300}, "method": {"name": "harmonic phonons by finite displacements in r²SCAN", "program": "Our DFT code for the forces and phonopy 4.13 for the interpolation, with our own scripts for the force constants and sums", "known_error": "In our tests of r²SCAN, 11 of 136 crystals with a measured structure had an imaginary mode, and in 7 crystals whose lowest mode was at 20i to 73i cm⁻¹, VASP's lay within 9 cm⁻¹ of it."}, "notes": ["Wavevectors q are in the reciprocal axes of the conventional cell.", "The values leave out spin–orbit coupling.", "The remaining notes are on the crystal's structure and ground state.", "In a wide-gap oxide of Ti, V, Nb, Ta, Mo or W, the gap in r²SCAN is typically 0 to 15% below the measured edge of absorption, by our tests."], "caution": "Some of these results are doubtful; see the notes after them.", "structure": {"cell": {"a": 3.958, "b": 27.316, "c": 5.702}, "sites": [["Sr", "4c", 0, 0.2865, 0.25], ["Sr", "4c", 0, 0.5533, 0.25], ["Ta", "4c", 0, 0.1597, 0.25], ["Ta", "4c", 0, 0.945, 0.25], ["O", "4a", 0, 0, 0], ["O", "4c", 0, 0.453, 0.25], ["O", "4c", 0, 0.6493, 0.25], ["O", "8f", 0, 0.0992, 0.0079], ["O", "8f", 0, 0.2063, 0.0119]], "relaxed_in": "r²SCAN", "starting_structure": "a calculated one from the Materials Project"}, "values": {"conductivity_W_per_m_K": null}, "ground_state": {"method": "r²SCAN", "program": "our DFT code", "energy_above_hull_meV_per_atom": 0, "magnetic_order": "none"}, "notes_on_the_results": {"notes": ["No conductivity was calculated, since the Boltzmann equation needs every phonon to be real.", "There are imaginary modes at 2 of the 6 wavevectors that were calculated. The lowest calculated mode is 71i cm⁻¹ at q = (1/2, 1/2, 0). It has 93% of its kinetic energy on O. O moves furthest. So the crystal would distort at 0 K, unless zero-point motion prevents it. Heat can make such a structure stable, which harmonic phonons can't show."]}, "run_times": {"this_property": ["Our DFT code, r²SCAN single point (22 atoms, 120 k-points): 34 s on 4 vCPUs (AMD EPYC).", "Our DFT code, r²SCAN single point, 97 runs: from 12 s (22 atoms, 120 k-points) to 53 s (44 atoms, 60 k-points) on 16 vCPUs (AMD EPYC), summing to 58 min.", "Our DFT code, r²SCAN DFPT permittivity and Born charges with their ground state (22 atoms, 40 k-points, further k-points of its own for the field's response): 25 s on 16 vCPUs (AMD EPYC).", "phonopy, phonon spectrum and thermal properties from given force constants (22 atoms): 6 s on 4 vCPUs (AMD EPYC).", "phonopy, phonon density of states from given force constants (22 atoms): 3 s on 4 vCPUs (AMD EPYC).", "Together these used 16 vCPU-hours."]}}